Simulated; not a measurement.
{"formula": "Ge", "space_group": "Fd-3m", "property": "band gap", "method": {"name": "HSE06, without phonons or spin–orbit coupling, but for the values that name the coupling", "program": "dft"}, "notes": ["In our tests on 16 gaps under 4 eV, HSE06 with the coupling was 0.2 eV narrower than measured on average, and it can be 1 eV narrower in an ionic crystal."], "values": {"band_gap_eV": 0.77, "gap_type": "direct", "valence_top_at": "Γ", "conduction_bottom_at": "Γ", "least_direct_gap_eV": 0.77, "band_gap_with_spin_orbit_eV": 0.68}, "structure": {"origin_choice": 2, "cell": {"a": 5.673}, "sites": [["Ge", "8a", 0.125, 0.125, 0.125]], "relaxed_in": "r²SCAN", "starting_structure": "a measured one from the Crystallography Open Database"}, "measured": ["The measured spin–orbit splitting of the valence-band top is 0.29 eV (quoted by Tesch et al., arXiv:1801.00549, 2018).", "A measured gap includes the effects of vibrations and of spin–orbit coupling, which usually narrow it, and an optical one is lower again by the exciton's binding. Where the gap is indirect, a value that isn't said to be direct or indirect may be the lowest direct gap."], "ground_state": {"method": "r²SCAN", "program": "dft", "energy_above_hull_meV_per_atom": 0, "band_gap_eV": 0.37, "magnetic_order": "none"}, "notes_on_the_results": {"notes": ["The conduction bands are as low at L, to within 0.01 eV.", "The gap with spin–orbit coupling is HSE06's, less the 0.09 eV that the coupling takes from the gap in r²SCAN on this structure."], "on_the_method": {"known_error": "In our tests on 27 semiconductors to which it gave under 1 eV, HSE06 missed the measured gap by 0.2 eV on average."}}, "run_times": {"this_property": ["HSE06 single point with band energies (2 atoms, 7×7×7 k-mesh, bands at 3 k-points): 10 s on 16 vCPUs (Intel Xeon).", "r²SCAN+SOC single point with band energies (2 atoms, 7×7×7 k-mesh, with a search for the band edges): 6 s on 4 vCPUs (Intel Xeon).", "Together these used 3.1 vCPU-minutes.", "Of these, the runs added for a study of the band edges with spin–orbit coupling used 24 vCPU-seconds."]}}